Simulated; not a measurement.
{"formula": "Y2Ir3Ge5", "space_group": "Cmc2_1", "property": "orbital make-up of the electronic states", "method": {"name": "r²SCAN, with Löwdin's projections of the states", "program": "our DFT code", "known_error": "In our tests on 61 crystals, our DFT code and VASP agreed within 0.05 eV on a centre and 1 point on a share nine times in ten, but another choice of orbitals often changes a share by 10 to 60% of itself, and typically moves a centre by 0.1 eV, or by 0.3 for an early metal's d and 0.7 for a metal's p."}, "notes": ["Our DFT code projects the states on free atoms' orbitals, made orthogonal by Löwdin's method, and our own script averages over energy, so counts and shares are approximate.", "A shell's centre is the mean energy of the middle 80% of its filled states, over all its element's atoms, and its marks are the means around their 10% and 90% points. Its count includes its share of the bonds, so a formally empty shell has one too.", "Energies are from the Fermi level, and states are counted down to −12 eV, or −17 for Y 4d, Ge 4s and Ge 4p. A shell may have gaps between its marks, so its centre is a mean and needn't be a level. Weight in a distant band can pull a mark far out, and the centre too.", "Densities of states are of both spins, and are converged to about 5%, except beside narrow peaks and in dips. Those at the Fermi level are averaged over about 0.1 eV, so beside a steep edge they take in its tail.", "The rest of the states lies in shells that aren't named, such as most elements' outer s, or in no orbital, as between the atoms. Most metals' empty p shells aren't projected on, so their neighbours' counts and shares take in part of that weight.", "The d shell of Y is wide enough to take in part of the neighbours' states, so its weight in the filled states and at the Fermi level can be too high.", "These states are calculated without spin–orbit coupling, which would split Ir 5d."], "structure": {"cell": {"a": 4.196, "b": 24.61, "c": 6.84}, "sites": [["Y", "4a", 0, 0.0205, 0], ["Y", "4a", 0, 0.3241, 0.0073], ["Ir", "4a", 0, 0.1066, 0.2703], ["Ir", "4a", 0, 0.2788, 0.4966], ["Ir", "4a", 0, 0.4455, 0.2181], ["Ge", "4a", 0, 0.1001, 0.6374], ["Ge", "4a", 0, 0.2063, 0.2087], ["Ge", "4a", 0, 0.2089, 0.7853], ["Ge", "4a", 0, 0.3822, 0.5257], ["Ge", "4a", 0, 0.4521, 0.8374]], "relaxed_in": "r²SCAN", "starting_structure": "a calculated one from the Alexandria database"}, "values": {"filled_shells": {"Y 4d": {"electrons_per_atom": 2.2, "centre_eV": -3.07, "lower_mark_eV": -8.7, "upper_mark_eV": -0.4}, "Ir 5d": {"electrons_per_atom": 8.1, "centre_eV": -3.0, "lower_mark_eV": -5.4, "upper_mark_eV": -1.2}, "Ge 4s": {"electrons_per_atom": 1.4, "centre_eV": -9.0, "lower_mark_eV": -11.2, "upper_mark_eV": -3.5}, "Ge 4p": {"electrons_per_atom": 2.7, "centre_eV": -3.67, "lower_mark_eV": -7.3, "upper_mark_eV": -0.7}}, "states_at_the_fermi_level_per_eV_per_atom": 0.36, "mean_states_per_eV_per_atom_in_ranges_from_the_fermi_level": {"−1.5 to 0 eV": 0.56, "−0.3 to 0 eV": 0.46, "0 to 0.3 eV": 0.29, "0 to 1.5 eV": 0.24}, "shares_at_the_fermi_level_percent": {"Ge 4p": 36, "Ir 5d": 32, "Y 4d": 20, "Ge 4s": 5, "the rest": 7}, "states_at_the_fermi_level_per_eV_per_atom_of_its_element": {"Y 4d": 0.36, "Ir 5d": 0.38, "Ge 4s": 0.039, "Ge 4p": 0.26}}, "ground_state": {"method": "r²SCAN", "program": "our DFT code", "energy_above_hull_meV_per_atom": 43, "magnetic_order": "none"}, "notes_on_the_results": {"notes": ["Within 1.5 eV of the Fermi level the density of states, per eV and atom and averaged over about 0.1 eV, is highest (0.63) at −1.40 eV. Within 1.5 eV of the Fermi level it is lowest (0.19) at +1.10 eV.", "The remaining notes are on the crystal's structure and ground state.", "The crystal lies 43 meV per atom above another structure of this formula, one from the Materials Project in space group Ibam."]}, "run_times": {"this_property": ["Our DFT code, r²SCAN single point with density of states (20 atoms, 405 k-points, 2,560-point k-mesh for the density of states): 3.5 min on 16 vCPUs (AMD EPYC)."]}}